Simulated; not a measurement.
{"formula": "Sc5Cu4In", "space_group": "P4/mmm", "property": "optical response and colour of a metal", "method": {"name": "r²SCAN", "program": "dft", "known_error": "In our tests on 21 metals, its reflectance near 633 nm missed the measured one by 4 percentage points in the median, but by 19 to 28 in copper, TiN and AuAl₂, and in an earlier test by 38 in VN."}, "notes": ["The spectrum is that of independent particles, without local fields or spin–orbit coupling. The free electrons' damping isn't calculated, but taken as 0.1 eV. The transitions between bands are smeared by 0.1 eV, and their lifetimes, which would smooth peaks and dips, are left out.", "A reflectance is a flat surface's at normal incidence, and the colour is that of its mirror reflection in daylight. They and ε are means over polarisations. The film is free-standing and has that mean ε, and the sunlight is AM1.5G. The sphere is far smaller than the wavelength, and a value for a range is a mean over photon energy. The dip is the lowest clear local minimum from 390 to 750 nm, and its place is only rough.", "r²SCAN puts the filled d bands of Cu too high, so any transitions from them begin too low, in a true metal by some tenths of an eV.", "The lowest plasmon is taken as the first energy at which ε₁ rises through zero with an ε₂ under 2, or under 5 if that zero is sharp. The strongest peak of energy loss can lie far higher. Over 8 eV ε₁ often grazes zero, so the plasmon can be many eV wide, and another zero could have counted. Its energy hasn't been tested against measurement."], "values": {"unscreened_plasma_energy_of_free_electrons_eV": 4.64, "least_unscreened_plasma_energy_over_polarisations_eV": 4.1, "polarisation_of_plasmon_and_onset": "across c", "lowest_plasmon_eV": 12.93, "interband_onset_eV": null, "reflectance_percent": {"450 nm": 36, "550 nm": 41, "633 nm": 43, "650 nm": 44}, "permittivity_at_633_nm": {"ε1": -0.37, "ε2": 10}, "dip_in_reflectance": {"wavelength_nm": 440, "reflectance_percent": 36}, "interband_ε2": {"0.5 eV": 58, "0.75 eV": 23, "1 eV": 13, "1.25 eV": 11, "1.5 eV": 11, "2 eV": 9.9, "3 eV": 9.8, "5 eV": 8.6}, "plasmonic_quality_−ε1/ε2_at_633_nm": 0.04, "colour_CIELAB": {"L*": 70, "a*": 1, "b*": 5, "C*": 5}, "sunlight_absorbed_by_an_opaque_piece_percent": 45, "daylight_through_a_10_nm_film_percent": 41, "width_of_hyperbolic_range_eV": 0.0, "absorption_of_a_small_sphere_in_water_um2_per_um3": {"400 to 700 nm": 21, "700 to 1350 nm": 9.9}, "mean_interband_ε2_from_800_to_2500_nm": 19}, "structure": {"cell": {"a": 3.256, "c": 17.023}, "sites": [["Sc", "1a", 0, 0, 0], ["Sc", "2g", 0, 0, 0.1891], ["Sc", "2g", 0, 0, 0.3767], ["Cu", "2h", 0.5, 0.5, 0.0941], ["Cu", "2h", 0.5, 0.5, 0.2831], ["In", "1d", 0.5, 0.5, 0.5]], "relaxed_in": "r²SCAN", "starting_structure": "a calculated one from the Alexandria database"}, "ground_state": {"method": "r²SCAN", "program": "dft", "energy_above_hull_meV_per_atom": 14, "magnetic_order": "none"}, "notes_on_the_results": {"notes": ["The free electrons' plasma energy is 4.64 eV (4.9 across c and 4.1 along c). The plasmon is given for light polarised across c, where the crystal conducts best. That polarisation's ε₁ first rises through zero at 1.99 eV, but with an ε₂ of 9.8 that is too damped to count as a plasmon. The lowest zero that is sharp, or has little loss, is the plasmon at 12.93 eV.", "For light polarised across c, the ε₂ of the transitions between bands is already over 1 at 0.3 eV, the lowest energy that is looked at, so no onset is given. A clear window, in which it stays under 1 just above the plasmon, is looked for only where the plasmon lies under 5 eV.", "At 633 nm, depending on the polarisation, it reflects 43% across c and 45% along c, a contrast of 2 points.", "The absorption of a small sphere of it in water has no strong, clear peak between 0.5 and 5 eV, but rises to 50 μm² per μm³ by 5 eV. The sphere's plasmon needs ε₁ near −3.5 and a small ε₂.", "From 2.00 eV to 2.45 eV, ε₁ is negative for one polarisation and positive for another, and that is the widest of several such stretches. But to count as hyperbolic it has to be larger in size than ε₂ in both, and no such range is 0.05 eV wide. Within that stretch it comes nearest at 2.32 eV, where ε is 2.0 + 9.4i across c and −1.4 + 9.9i along c."]}, "run_times": {"this_property": ["r²SCAN single point with independent-particle optics (10 atoms, 507 k-points, 155 bands, k·p interpolation between the k-points): 2.1 min on 4 vCPUs (AMD EPYC)."]}}